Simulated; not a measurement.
{"formula": "Nb2GaC", "space_group": "R-3m", "property": "electric field gradients and quadrupole couplings", "method": {"name": "r²SCAN", "program": "dft", "known_error": "In our tests on 74 crystals, 83 quadrupole couplings of various elements lay typically 10% from the measured ones, and within 25% four times in five, though small ones can be far off."}, "notes": ["The gradients are for atoms at rest. Vzz is the tensor's principal value of largest size. A coupling is the size of eQVzz/h, for the isotope's tabulated quadrupole moment Q (Stone, IAEA, INDC(NDS)-0833, 2021)."], "caution": "Some of these results are doubtful; see the notes after them.", "values": {"sites": {"Nb": {"Vzz_1e21_V_per_m2": 2.57, "asymmetry": 0.0, "isotope": "93Nb", "quadrupole_coupling_size_MHz": 19.9, "highest_NQR_line_MHz": 3.32}, "Ga": {"Vzz_1e21_V_per_m2": -15.5, "asymmetry": 0.0, "Vzz_axis": "along c", "isotope": "69Ga", "quadrupole_coupling_size_MHz": 64.1, "highest_NQR_line_MHz": 32.0}, "C": {"Vzz_1e21_V_per_m2": 0.15, "asymmetry": 0.0}}}, "structure": {"cell": {"a": 3.149, "c": 20.401}, "sites": [["Nb", "6c", 0, 0, 0.2254], ["Ga", "3a", 0, 0, 0], ["C", "3b", 0, 0, 0.5]], "relaxed_in": "r²SCAN", "starting_structure": "a calculated one from the Alexandria database"}, "ground_state": {"method": "r²SCAN", "program": "dft", "energy_above_hull_meV_per_atom": 87, "magnetic_order": "none"}, "notes_on_the_results": {"notes": ["By Löwdin's projections, Ga's p orbital along the axis of Vzz holds 1.00 electrons, and the two across it 0.63 each on average. These counts move charge from anions to cations, so they compare only between sites with like neighbours, and to about 0.03 electron. In our tests such counts followed large changes of a gradient, but not always those of about 10%.", "At Nb and C, a coarser mesh of k-points may change the gradient by up to a quarter, or by 0.04 × 10²¹ V/m² where it is small.", "The remaining notes are on the crystal's structure and ground state.", "The crystal lies 87 meV per atom above another structure of this formula, one from the Materials Project in space group P6_3/mmc."]}, "run_times": {"this_property": ["r²SCAN single point with electric field gradients, 2 runs (4 atoms): 10 s (8,000 k-points) and 13 s (17,150 k-points) on 16 vCPUs (AMD EPYC).", "r²SCAN single point (4 atoms, 4,624 k-points): 24 s on 4 vCPUs (AMD EPYC).", "Together these used 7.7 vCPU-minutes."]}}